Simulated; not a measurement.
{"formula": "CsBiCrCl6", "space_group": "C2", "property": "band gap", "method": {"name": "HSE06, without phonons or spin–orbit coupling, but for the values that name the coupling", "program": "dft", "known_error": "In our tests on 44 magnetic insulators of 3d metals, HSE06 missed the measured gap, mostly an edge of absorption, by 0.7 eV on average, and was usually too wide."}, "notes": ["The least direct gap is taken within one spin.", "Excitations within a partly filled d shell can absorb light far below this gap.", "That is with the moments along c, and is only an estimate, since a magnet's band edges may be other states in the two methods.", "Coordinates of k are in the reciprocal axes of the conventional cell.", "The remaining notes are on the crystal's structure and ground state.", "r²SCAN+U+rVV10 can choose the wrong magnetic order, or give one to a crystal that really has none."], "caution": "The crystal's structure or ground state is in some doubt; see the notes after the results.", "values": {"band_gap_eV": 3.26, "gap_type": "indirect, but nearly direct", "valence_top_at": "zone-boundary point k = (0, 0, 0.5)", "conduction_bottom_at": "zone-boundary point k = (0, 1, 0.5)", "least_direct_gap_eV": 3.28, "least_direct_gap_at": "zone-boundary point k = (0, 1, 0.5)", "band_gap_with_spin_orbit_eV": 3.05, "sizes_of_the_largest_moments_within_atomic_spheres_μB": {"Cr": 3.46}}, "structure": {"cell": {"a": 6.959, "b": 11.563, "c": 7.621, "beta": 92.85}, "sites": [["Cs", "2a", 0, 0, 0], ["Bi", "2b", 0, 0.3422, 0.5], ["Cr", "2b", 0, 0.6809, 0.5], ["Cl", "4c", 0.1291, 0.534, 0.6943], ["Cl", "4c", 0.1689, 0.8263, 0.6781], ["Cl", "4c", 0.1878, 0.2013, 0.7203]], "relaxed_in": "r²SCAN+U+rVV10 (U = 1 eV on Cr)", "starting_structure": "a calculated one from the Alexandria database"}, "ground_state": {"method": "r²SCAN+U+rVV10", "program": "dft", "energy_above_hull_meV_per_atom": 63, "band_gap_eV": 1.66, "band_gap_with_spin_orbit_eV": 1.45, "magnetic_order": "ferromagnetic", "kind_of_order_is_decided_in_this_method": false}, "notes_on_the_results": {"notes": ["Both edges belong to the majority spin.", "The gap with spin–orbit coupling is HSE06's, less the 0.21 eV that the coupling takes from the gap in r²SCAN+U+rVV10 on this structure.", "The remaining notes are on the crystal's structure and ground state.", "The magnetic order is undecided, since the lowest states are too close to rank with confidence.", "The gap depends on the order: in r²SCAN+U+rVV10 and on the same k-points, another state, with opposed spins and no net moment, has a gap that is 0.08 eV wider."]}, "run_times": {"this_property": ["HSE06 single point with band energies (9 atoms, 3×3×3 k-mesh, bands at 5 k-points, spin-polarised): 47 s on 16 vCPUs (Intel Xeon)."]}}